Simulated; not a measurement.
{"formula": "Fe5Rh", "space_group": "Cmmm", "property": "plasma frequency and Fermi velocity", "method": {"name": "r²SCAN", "program": "The DFT code and BoltzTraP2 26.3.1", "known_error": "In our tests on 28 metals, its plasma frequencies missed the measured ones by 13% in the median and were mostly too high, most of all in the magnets Fe and FeSn, at 1.7 and 2.6 times the measured."}, "notes": ["BoltzTraP2 interpolated the bands from 1156 irreducible k-points. The sums over the Fermi surface are at 300 K, without spin–orbit coupling. The plasma frequency is Drude's, unscreened. All electrons are taken to have one mean free path λ, which isn't calculated. Correlations that make electrons heavier are left out.", "These are the figures of the magnetic order that is given, and can change much with that order.", "The remaining notes are on the crystal's structure and ground state.", "r²SCAN puts the magnetic metals Cr, Fe and Co too low in energy beside many of their compounds, so one that has been made can seem unstable, most of all where that element is among its competing phases.", "r²SCAN can give a metal moments that are too large, or that the real one lacks, and can choose the wrong order."], "caution": "The crystal's structure or ground state is in some doubt; see the notes after the results.", "values": {"plasma_frequency_eV": 4.99, "rms_fermi_velocity_1e5_m_per_s": 4.95, "resistivity_times_mean_free_path_1e-16_ohm_m2": 13.0, "lowest_plasma_frequency_eV": 4.14, "highest_plasma_frequency_eV": 5.46, "resistivity_times_mean_free_path_along_best_axis_1e-16_ohm_m2": 11.1, "resistivity_times_mean_free_path_along_worst_axis_1e-16_ohm_m2": 15.8, "spin_polarisation_of_current_percent": 52}, "structure": {"cell": {"a": 4.111, "b": 8.788, "c": 4.087}, "sites": [["Fe", "2a", 0, 0, 0], ["Fe", "4i", 0, 0.3297, 0], ["Fe", "4j", 0, 0.1667, 0.5], ["Rh", "2c", 0.5, 0, 0.5]], "relaxed_in": "r²SCAN", "starting_structure": "a calculated one from the Alexandria database"}, "ground_state": {"method": "r²SCAN", "program": "dft", "energy_above_hull_meV_per_atom": 8, "magnetic_order": "ferromagnetic"}, "notes_on_the_results": {"notes": ["The plasma frequency is 5.46 eV along a, 5.26 along b and 4.14 along c, with a root mean square of 4.99.", "The resistivity times λ is 11.1 × 10⁻¹⁶ Ω m² along a, 13.0 along b and 15.8 along c, with a harmonic mean of 13.0.", "The mean plasma frequency is 4.34 eV for the majority spin and 2.46 eV for the minority spin, which add in squares. In these sums the two spins have 0.10 and 0.38 states per eV and atom, with root-mean-square velocities of 9.44 and 2.74 × 10⁵ m/s. With one relaxation time, the current's spin polarisation is 52%, in favour of the majority spin.", "The remaining notes are on the crystal's structure and ground state.", "Another structure of this formula, one from Alexandria in space group C2/m, lies 8 meV per atom below the crystal.", "The ground state leaves out spin–orbit coupling, which is strong on Rh, and can change or remove the moments, and with them the order and any gap."]}, "run_times": {"this_property": ["r²SCAN single point with band energies, 6 runs (6 atoms, 1,152 k-points, spin-polarised): from 12 s (bands at 320 k-points) to 29 s (bands at 578 k-points) on 16 vCPUs, summing to 2.1 min.", "BoltzTraP2, band interpolation and Boltzmann transport, 3 runs (6 atoms): from 27 s (14 bands, 434 irreducible k-points) to 30 s (13 bands, 170 irreducible k-points) on 4 vCPUs (Intel Xeon), summing to 86 s.", "Together these used 39 vCPU-minutes."]}}